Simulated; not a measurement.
{"formula": "BS2F3", "space_group": "C2/c", "property": "Seebeck coefficient against doping and temperature", "of": {"carriers": "electrons"}, "method": {"name": "Boltzmann equation at a constant relaxation time, on r²SCAN's bands with spin–orbit coupling and without rVV10", "program": "The DFT code and BoltzTraP2 26.3.1", "known_error": "In our only tests with gaps over 1 eV in r²SCAN, on three oxides and TiCoSb, whose gaps reach 2.2 eV, it fell short of all 14 measured coefficients, typically by a third."}, "notes": ["BoltzTraP2 interpolated the bands from 427 k-points that symmetry leaves distinct, and misses further points near the edges by about 1 meV.", "Each mass is that of one parabolic band with as many electrons and the same conductivity or Seebeck coefficient.", "The values without an axis are for grains of all orientations side by side. In so low a symmetry the axes are the conductivity's principal ones, which are found anew at each doping and temperature.", "While one sign of carrier conducts, the coefficient depends on how the relaxation time changes with energy, and not on its length. The second set of values has scattering in proportion to the density of states, which in doped crystals missed measurements by more, nearly always falling short, and sometimes had the wrong sign.", "Doping only moves the Fermi level in the static crystal's bands, which is crude at 10²¹ per cm³. Phonon drag and polarons are left out, and whether the crystal can be so doped or so heated isn't calculated.", "The remaining notes are on the crystal's structure and ground state.", "The gap of a halide in r²SCAN+rVV10 is typically 25 to 35% too narrow, by our tests."], "caution": "Some of these results are doubtful; see the notes after them.", "structure": {"cell": {"a": 8.245, "b": 9.477, "c": 5.752, "beta": 104.52}, "sites": [["B", "4e", 0, 0.0995, 0.25], ["S", "8f", 0.0636, 0.4195, 0.9196], ["F", "4e", 0, 0.9595, 0.25], ["F", "8f", 0.1411, 0.1671, 0.332]], "relaxed_in": "r²SCAN+rVV10", "starting_structure": "a calculated one from the Alexandria database"}, "values": {"net_doping_per_cm3": [1e+18, 1e+19, 1e+20, 1e+21], "seebeck_coefficient_microvolt_per_K": {"300 K": [-690, -491, -294, -112], "600 K": [-761, -562, -364, -171], "900 K": [-795, -596, -398, -201]}, "seebeck_coefficient_with_scattering_by_density_of_states_microvolt_per_K": {"300 K": [-644, -447, -255, -88], "600 K": [-728, -530, -333, -144], "900 K": [-768, -570, -372, -177]}, "seebeck_coefficient_by_axis_microvolt_per_K": {"best conducting": {"300 K": [-679, -481, -284, -104], "600 K": [-750, -551, -353, -161], "900 K": [-785, -586, -388, -192]}, "second": {"300 K": [-698, -500, -303, -119], "600 K": [-769, -571, -373, -179], "900 K": [-803, -604, -406, -208]}, "third": {"300 K": [-703, -505, -307, -122], "600 K": [-772, -573, -375, -179], "900 K": [-802, -604, -405, -206]}}, "conductivity_over_relaxation_time_1e18_per_ohm_m_s": {"300 K": [0.012, 0.12, 1.2, 10], "600 K": [0.0099, 0.099, 0.98, 9.1], "900 K": [0.0084, 0.084, 0.84, 7.9]}, "conductivity_over_relaxation_time_by_axis_1e18_per_ohm_m_s": {"best conducting": {"300 K": [0.018, 0.18, 1.7, 14], "600 K": [0.014, 0.14, 1.3, 12], "900 K": [0.011, 0.11, 1.1, 10]}, "second": {"300 K": [0.011, 0.1, 1.0, 9.8], "600 K": [0.0095, 0.094, 0.94, 9.0], "900 K": [0.0084, 0.084, 0.84, 8.0]}, "third": {"300 K": [0.0071, 0.071, 0.71, 6.9], "600 K": [0.0066, 0.066, 0.66, 6.3], "900 K": [0.0059, 0.059, 0.59, 5.6]}}, "fermi_level_above_the_conduction_band_bottom_eV": {"300 K": [-0.14, -0.08, -0.02, 0.07], "600 K": [-0.34, -0.22, -0.1, 0.04], "900 K": [-0.56, -0.38, -0.2, -0.01]}, "conductivity_mass_in_electron_masses": {"300 K": [2.4, 2.4, 2.4, 2.7], "600 K": [2.9, 2.9, 2.9, 3.1], "900 K": [3.3, 3.3, 3.4, 3.6]}, "seebeck_mass_in_electron_masses": {"300 K": [4.6, 4.6, 4.5, 4.1], "600 K": [4.0, 4.0, 3.9, 3.7], "900 K": [3.4, 3.4, 3.4, 3.2]}, "highest_power_factor_over_relaxation_time_1e10_W_per_m_K2_s": {"300 K": 14, "600 K": 27, "900 K": 32}, "doping_at_that_power_factor_per_cm3": {"300 K": 5e+20, "600 K": 1e+21, "900 K": 1e+21}, "seebeck_coefficient_at_that_power_factor_microvolt_per_K": {"300 K": -165, "600 K": -174, "900 K": -201}, "gap_of_these_bands_eV": 2.56}, "ground_state": {"method": "r²SCAN+rVV10", "program": "dft", "energy_above_hull_meV_per_atom": 57, "magnetic_order": "none"}, "notes_on_the_results": {"notes": ["The bands have a gap of 2.56 eV, against a gap of 2.56 eV without spin–orbit coupling.", "Within 0.3 eV of their bottom, the conduction bands have minima at the zone-boundary point k = (0, 1, 0) (one valley) and at the zone-boundary point k = (0, 1, 0) (one valley, 0.08 eV higher). Here k is in the reciprocal axes of the conventional cell. Valleys with a barrier of under 15 meV between them count as one.", "The highest power factor is sought among the dopings of 10¹⁷ to 10²¹ per cm³ that give the coefficient the carriers' own sign, and leave the Fermi level within 0.5 eV of the gap. At 900 K it is still rising at one of those limits.", "The remaining notes are on the crystal's structure and ground state.", "The crystal's relaxation moved far from the starting structure."]}, "run_times": {"this_property": ["r²SCAN single point, 2 runs (12 atoms): 6 s (40 k-points) and 13 s (200 k-points) on 4 vCPUs (AMD EPYC).", "r²SCAN single point with band energies (12 atoms, 40 k-points, bands at 91 k-points): 6 s on 16 vCPUs (AMD EPYC).", "r²SCAN single point with band energies (12 atoms, 40 k-points, bands at 5 k-points): 6 s on 4 vCPUs (AMD EPYC).", "r²SCAN+SOC single point with band energies, 3 runs (12 atoms, 40 k-points): from 6 s (bands at 63 k-points) to 57 s (bands at 224 k-points) on 16 vCPUs, summing to 76 s.", "BoltzTraP2, band interpolation and Boltzmann transport (12 atoms, 5 bands, 427 irreducible k-points): 3 s on 4 vCPUs (AMD EPYC).", "BoltzTraP2, band interpolation and search for valleys (12 atoms, 5 bands, 427 irreducible k-points): 2 s on 4 vCPUs (AMD EPYC).", "Together these used 24 vCPU-minutes."]}}